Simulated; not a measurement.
{"formula": "CdIn4As4Se", "space_group": "R3m", "property": "doping limits", "method": {"name": "r²SCAN+rVV10 supercells of the charged native defects, at one k-point, corrected for their size, and set against HSE06's band edges", "program": "VASP 6.6.1, with our DFT code for the band edges and the permittivity, and pydefect 0.10.1 for the correction", "known_error": "Where two crystals' limits differed by 0.75 eV or more, the one with the lower value had reached the higher measured carrier density in 26 of 26 p-type pairs, mostly against three oxides, and 36 of 47 n-type ones, and in wide gaps the limits can be too hopeful by 0.7 eV or more."}, "notes": ["A limit is the Fermi level at which the first of these native defects costs nothing, and says nothing of whether a dopant dissolves or is shallow."], "caution": "The crystal's structure or ground state is in some doubt; see the notes after the results.", "values": {"host_band_gap_eV": 0.43, "p_type_limit_above_valence_band_eV": 0.14, "n_type_limit_below_conduction_band_eV": -0.61, "growth_for_these_limits": "the best for each doping"}, "structure": {"cell": {"a": 4.299, "c": 52.852}, "sites": [["Cd", "3a", 0, 0, 0], ["In", "3a", 0, 0, 0.1983], ["In", "3a", 0, 0, 0.3986], ["In", "3a", 0, 0, 0.5978], ["In", "3a", 0, 0, 0.7984], ["As", "3a", 0, 0, 0.049], ["As", "3a", 0, 0, 0.2484], ["As", "3a", 0, 0, 0.4488], ["As", "3a", 0, 0, 0.8486], ["Se", "3a", 0, 0, 0.6474]], "relaxed_in": "r²SCAN+rVV10", "starting_structure": "a calculated one, made by putting other elements into a structure from the Materials Project or the Crystallography Open Database and relaxing it with the learned potential PET-OMat"}, "ground_state": {"method": "r²SCAN+rVV10", "program": "our DFT code", "energy_above_hull_meV_per_atom": 8, "magnetic_order": "none"}, "notes_on_the_results": {"notes": ["The limits are from vacancies of Cd, In, As and Se; interstitial Cd, In, As and Se; the antisites Se on As, Se on Cd, Se on In, As on Cd, As on In, Cd on Se, Cd on As, In on Se, In on Cd, As on Se, Cd on In and In on As. Of the sites of In and As, only three each were calculated. Net charges are in brackets, with any spin. With its electrons paired, each is taken at its usual charges, or, if it has none, at growing charges of both signs, up to one that is too great for it, and beyond 4 only as far as its ions' full charges lead. Unpaired electrons are tried where one of those states has a level for them. A listed state needn't be the defect's stable one anywhere in the gap, and at a high charge may include carriers that the host traps beside it. The supercell has 70 atoms, and its images lie 11.4 Å apart. There, at one mean-value k-point, away from Γ, VASP relaxed 160 defect structures with PBEsol, and then, with r²SCAN+rVV10, each defect's best at each charge that it held. A relaxation stops, often at its first step in the second functional, once it is predicted to gain under 4 meV more in the first or 8 meV in the second, and that gain is counted. One that runs out of steps may have up to 50 meV left. The size correction (after Kumagai and Oba) uses a static permittivity of 12.9 to 13.0 by axis, from our DFT code's perturbation theory with r²SCAN. That functional gives this crystal a direct gap of only 0.16 eV, so the permittivity is a rough one, from a coarse k-mesh that avoids the points of high symmetry.", "Aligned by the mean electrostatic potential, HSE06's valence-band top lies 0.14 eV below r²SCAN+rVV10's, and its conduction-band bottom 0.16 eV above r²SCAN+rVV10's, whose gap is 0.13 eV with the supercell's settings. The chemical potentials are bounded by the crystal's competing phases, calculated in our DFT code with r²SCAN+rVV10 at 0 K. Any lower form of its own formula is ignored. These energies put the crystal 8 meV per atom above its competing phases of other formulas, which is within the functional's error, so it is taken as level with them, which narrows the chemical potentials' range or fixes them.", "p-type limit: 0.14 eV, counted from the valence-band top into the gap. With the Fermi level there, Se on As (+) costs nothing. By HSE06's edges that is too near the edge to tell whether p-type doping is hindered. This is with chemical potentials, counted from the elements at 0 K, of −0.19 eV for Cd, −0.62 eV for In, −0.10 eV for As and −1.26 eV for Se, in equilibrium with solid InAs from the Materials Project, solid CdSe from the Materials Project, solid CdAs₂ from the Materials Project and solid CdAs from the Materials Project.", "In that growth, with the Fermi level at the valence-band top, the formation energies, in the order in which the donors would pin it, are −0.14 eV for Se on As (+), 0.06 eV for In on Cd (+), 0.45 eV for interstitial Cd (2+), 0.55 eV for As on In (2+), 1.46 eV for interstitial In (3+), 1.89 eV for the As vacancy (3+), 1.94 eV for Cd on As (3+), 1.98 eV for In on Se (3+), 2.10 eV for interstitial As (3+), 1.46 eV for the Se vacancy (2+), 1.51 eV for Cd on Se (2+), 1.64 eV for interstitial In (2+, spin 1/2), 0.87 eV for As on In (+, spin 1/2), 2.02 eV for Cd on As (2+, spin 1/2), 2.14 eV for interstitial As (2+, spin 1/2), 2.19 eV for the As vacancy (2+, spin 1/2), 2.24 eV for In on Se (2+, spin 1/2), 2.84 eV for Se on In (2+, spin 1/2), 1.51 eV for interstitial Cd (+, spin 1/2), 1.71 eV for the Se vacancy (+, spin 1/2), 1.87 eV for Cd on Se (+, spin 1/2), 1.90 eV for As on Cd (+), 1.92 eV for the As vacancy (+), 2.01 eV for interstitial In (+), 2.03 eV for interstitial As (+), 2.27 eV for Cd on As (+), 4.60 eV for Se on Cd (2+), 2.36 eV for In on Se (+) and 2.73 eV for Se on In (+). Where a defect costs more at a greater charge, by these energies it never takes that charge with the Fermi level in the gap. Se on As (+) has 1 Cd at 2.68 Å and 3 In at 2.73 Å, where As had 1 Cd at 2.59 Å and 3 In at 2.63 Å.", "n-type limit: −0.61 eV, counted from the conduction-band bottom into the gap, and so inside the band. Only with the Fermi level there would Cd on In (−) cost nothing. This is with chemical potentials, counted from the elements at 0 K, of −0.53 eV for Cd, −0.38 eV for In, −0.34 eV for As and −0.93 eV for Se, in equilibrium with solid InAs from the Materials Project, solid CdSe from the Materials Project, solid InSe from the Materials Project and solid CdIn₂Se₄ from the Materials Project.", "In that growth, with the Fermi level at the conduction-band bottom, the formation energies, in the order in which the acceptors would pin it, are 0.61 eV for Cd on In (−), 1.64 eV for the Cd vacancy (2−), 0.85 eV for As on Se (−), 2.66 eV for the In vacancy (3−), 3.37 eV for the As vacancy (3−), 2.68 eV for the In vacancy (2−, spin 1/2), 2.79 eV for the As vacancy (2−, spin 1/2), 2.86 eV for In on As (2−), 3.11 eV for the Se vacancy (2−), 4.95 eV for Cd on As (3−), 7.62 eV for Cd on Se (4−), 1.96 eV for the Cd vacancy (−, spin 1/2), 3.95 eV for Cd on As (2−, spin 1/2), 4.16 eV for interstitial Se (2−), 6.26 eV for interstitial As (3−), 6.31 eV for In on Se (3−), 6.40 eV for Cd on Se (3−, spin 1/2), 2.16 eV for the As vacancy (−), 4.56 eV for In on Se (2−, spin 1/2), 2.50 eV for In on As (−, spin 1/2), 5.11 eV for Cd on Se (2−), 2.57 eV for the Se vacancy (−, spin 1/2), 5.23 eV for interstitial As (2−, spin 1/2), 3.16 eV for interstitial As (−), 3.21 eV for Cd on As (−), 3.37 eV for In on Se (−), 3.66 eV for interstitial Se (−, spin 1/2) and 3.81 eV for Cd on Se (−, spin 1/2). Where a defect costs more at a greater charge, by these energies it never takes that charge with the Fermi level in the gap. Cd on In (−) has 3 As at 2.62 Å and 1 Se at 2.64 Å, where In had 3 As at 2.62 Å and 1 Se at 2.62 Å.", "Se on Cd (4+), Se on Cd (+), Se on Cd (3+), Se on In (3+), As on Cd (3+), As on Cd (2+), Cd on Se (4+), Cd on Se (3+), Cd on As (5+), Cd on As (4+), In on Se (5+) and In on Se (4+) are left out, since each doesn't hold that charge here, and takes electrons from the valence band or from distant atoms. In on Cd (−) is left out, since it doesn't hold that charge here, and gives electrons to the conduction band or to distant atoms. Whether a defect holds a charge was tested only in PBEsol or r²SCAN, so a state that is left out might be held with the Fermi level between r²SCAN's band edge and HSE06's. Both limits lie beyond r²SCAN's own band edges, so such a state could pin the Fermi level sooner. A hole or an electron in a wide orbital that is made of a band's own states is taken to move with that band's edge from r²SCAN to HSE06. The formation energies above include that change, which is 0.16 eV for interstitial Cd (+, spin 1/2), 0.56 eV for Se on Cd (2+), 0.14 eV for the Cd vacancy (−, spin 1/2), 0.14 eV for the In vacancy (2−, spin 1/2), 0.16 eV for interstitial As (2−, spin 1/2), 0.33 eV for Cd on Se (2−), 0.33 eV for Cd on Se (4−), 0.16 eV for Cd on Se (3−, spin 1/2), 0.66 eV for In on Se (3−) and 0.16 eV for In on Se (2−, spin 1/2).", "The remaining notes are on the crystal's structure and ground state.", "In r²SCAN+rVV10, a gap as narrow as this crystal's is often half the real one, or less."]}, "run_times": {"this_property": ["Our DFT code, r²SCAN single point, 2 runs (10 atoms): 9 s (49 k-points) and 22 s (169 k-points) on 4 vCPUs (AMD EPYC).", "Our DFT code, r²SCAN single point with band energies, 3 runs (10 atoms, 100 k-points): from 14 s (bands at 8 k-points) to 24 s (bands at 55 k-points) on 4 vCPUs (AMD EPYC), summing to 55 s.", "Our DFT code, HSE06 single point (10 atoms, 64 k-points): 96 s on 16 vCPUs (Intel Xeon).", "Our DFT code, HSE06 single point with band energies (10 atoms, 64 k-points, bands at 3 k-points): 1.9 min on 16 vCPUs (Intel Xeon 6975P-C).", "Our DFT code, r²SCAN single point with band energies (10 atoms, 100 k-points, bands at 4 k-points): 31 s on 4 vCPUs (Intel Xeon Platinum 8124M).", "Our DFT code, r²SCAN DFPT permittivity and Born charges with their ground state (10 atoms, 25 k-points): 6.9 min on 4 vCPUs (AMD EPYC).", "Our DFT code, r²SCAN DFPT Γ-point phonons with their ground state (10 atoms, 25 k-points): 43 min on 4 vCPUs (Intel Xeon Platinum 8488C).", "pydefect, finite-size charge corrections, 218 runs: 2 to 4 s each on 4 vCPUs, summing to 11 min.", "Its runs, timed or not, include those on the perfect crystal, and any on an element, but not those behind its hull of competing phases."]}}